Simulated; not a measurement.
{"formula": "Sr2PdPuO6", "space_group": "R-3", "property": "magnetic ground state among collinear orders", "method": {"name": "r²SCAN", "program": "dft", "known_error": "On compounds of Ce, Yb and the actinides in our tests, it told rightly whether a magnet has a net moment or is an antiferromagnet in 29 of 41, and gave moments to 30 of 43 that have no magnetic order."}, "notes": ["The moments are spins alone, and a site's is that within a sphere whose radius is about 0.4 of its atom's shortest bond.", "The values with spin–orbit coupling rest on a further run, with no atom moved and the spins started along c. All the others leave it out. A small change in an actinide's spin doesn't show that the coupling matters little.", "A partly filled 5f shell has several states in r²SCAN, and a calculation can end in one that is up to 0.1 eV per atom above the lowest, with another gap and another ranking of the magnetic orders.", "The moments on plutonium are the spins alone, without the orbital moment, which opposes the spin and is usually as large or larger. The real moments on plutonium, and their order, may be quite different, or they may vanish.", "r²SCAN puts the filled 5f levels of plutonium too high and the empty ones too low, so the real gap may be much wider than r²SCAN's, as it was by 1.5 to 2 eV in our tests of three dioxides.", "The ground state's two gaps alone don't show whether spin–orbit coupling has inverted the bands.", "With spin–orbit coupling a gap in r²SCAN is usually too narrow, unless the bands are inverted, so it needn't be nearer the real one than the gap without."], "caution": "Some of these results are doubtful; see the notes after them.", "values": {"magnetic_order": "ferromagnetic", "kind_of_order_is_decided_in_this_method": false, "net_moment_μB_per_formula_unit": 4.0, "magnetisation_T": 0.34, "site_moments_μB": {"Pd": 0.19, "Pu": 3.33}, "with_spin_orbit": {"sizes_of_spin_moments_μB": {"Pd": 0.19, "Pu": 3.14}, "net_spin_moment_μB_per_formula_unit": 3.82}, "without_it_on_the_same_k_points": {"sizes_of_spin_moments_μB": {"Pd": 0.17, "Pu": 3.34}, "net_spin_moment_μB_per_formula_unit": 4.0}, "list_of_orders": [{"order": "parallel spins", "energy_meV_per_magnetic_atom": 0}, {"order": "spins opposed in 1/3 of the Pu–Pu pairs at 5.75 Å and 1/3 at 5.87 Å", "energy_meV_per_magnetic_atom": 3.0}, {"order": "spins opposed in 2/3 of the Pu–Pu pairs at 5.75 Å and 2/3 at 5.87 Å", "energy_meV_per_magnetic_atom": 3.5}, {"order": "spins opposed in 1/3 of the Pu–Pu pairs at 5.75 Å and 2/3 at 5.87 Å", "energy_meV_per_magnetic_atom": 6.0}, {"order": "spins opposed in all of the Pu–Pu pairs at 5.75 Å and none at 5.87 Å", "energy_meV_per_magnetic_atom": 7.4}]}, "structure": {"cell": {"a": 5.868, "c": 13.949}, "sites": [["Sr", "6c", 0, 0, 0.2446], ["Pd", "3a", 0, 0, 0], ["Pu", "3b", 0, 0, 0.5], ["O", "18f", 0.0152, 0.4376, 0.749]], "relaxed_in": "r²SCAN", "starting_structure": "a calculated one from the Open Quantum Materials Database"}, "ground_state": {"method": "r²SCAN", "program": "dft", "energy_above_hull_meV_per_atom": 78}, "notes_on_the_results": {"notes": ["A second start reached a lower form with another magnetic state, so the kind of order isn't decided.", "By their coarse meshes of k-points, the list's energies can be several meV off.", "The crystal's relaxation began in space group P-1 with 10 atoms in the primitive cell, and ended within 0.03 Å of the higher symmetry of space group R-3.", "Started from a learned potential's guess instead, DFT relaxes the crystal into another form, with space group C2/m and 14.95 Å³ per atom, which is 31 meV per atom lower, and which the energy above the hull doesn't count. That form is antiferromagnetic, with moments of up to 1.99 μB within atomic spheres.", "The pairs that O bridges at over 140° are Pd–O–Pu at 4.11 Å (157°).", "This is the lowest state found from five collinear starts. The list's distances and energies, per Pu, are from rougher runs with fewer k-points, on the structure relaxed from parallel spins. With the two compared states relaxed and with the full k-points, the best other state of short period (spins opposed in 2/3 of the pairs at 5.75 Å and 2/3 at 5.87 Å) lies 3.6 meV per Pu higher. An order that turns over less often, as with two layers up and two down, or unevenly, as with one spin in four, lies closer to parallel spins, at +3.1 meV per Pu with the full k-points, but isn't counted as the best other state."]}}